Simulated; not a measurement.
{"series": "Rh adatoms at steps of Os", "what_changes": "the step", "about": "These values are gathered from the members' own records, and the series may have further members that aren't given here. A pair of members is compared in the methods that have both. The methods disagree on it if two put it in opposite orders, each by more than any stated margin, and it's otherwise too close to tell if one is within that margin. Signs are counted likewise. A percentage is null where the mean size is within the margin. Agreement between methods doesn't show that they're right.", "quantities": [{"quantity": "barrier for hopping along the step's foot, in eV", "methods_and_checks": ["Plane-wave PAW in the DFT code. Sites and paths were searched on a learned potential that was corrected to each member's first method, and were converged in every semilocal one, while any hybrid's values are single points. The steps lie only four to six rows apart, and wider terraces weren't tried. That, the slab's thinness and its k-mesh can each move a small value by a large part of itself. A barrier for hopping is the highest saddle on the lowest route that was found from the adatom's lowest site to a copy of it, less that site's energy. Against 5 measured barriers along steps, r²SCAN+rVV10's median error is 35% (0.27 eV), and against 10 measured Ehrlich–Schwoebel barriers it is 0.15 eV (120% of their mean size), with 0.68 eV the worst. PBEsol's are 39% and 136%, and RPBE's 30% and 98%. Always guessing the median measured value would err by 18% and 0.05 eV (44%), so both miss our marks. It was noticed afterwards that one measured descent probably counts from a trap at the step's brink. Counted so, r²SCAN+rVV10's median error falls to 0.10 eV (85%), which still misses. Real steps have kinks, at which descent can be easier."], "members": [{"member": "a B step (with a triangular microfacet) of Os(0001)", "r²SCAN+rVV10": 0.57, "PBEsol": 0.621, "RPBE": 0.521}, {"member": "an A step (with a square microfacet) of Os(0001)", "r²SCAN+rVV10": 1.161, "PBEsol": 1.178, "RPBE": 1.03}], "agreement": {"margin": 0.02, "all methods": {"on_each_member's_sign": {"agree": 2, "disagree": 0}, "on_each_pair's_order": {"agree": 1, "disagree": 0}}, "PBEsol against r²SCAN+rVV10": {"on_each_member's_sign": {"agree": 2, "disagree": 0}, "on_each_pair's_order": {"agree": 1, "disagree": 0}, "mean_difference": 0.034, "mean_absolute_difference_as_percent_of_the_mean_size": 3.9, "mean_absolute_difference_in_changes_between_members_as_percent_of_their_mean_size": 5.8}, "RPBE against r²SCAN+rVV10": {"on_each_member's_sign": {"agree": 2, "disagree": 0}, "on_each_pair's_order": {"agree": 1, "disagree": 0}, "mean_difference": -0.09, "mean_absolute_difference_as_percent_of_the_mean_size": 10.4, "mean_absolute_difference_in_changes_between_members_as_percent_of_their_mean_size": 13.9}}}, {"quantity": "Ehrlich–Schwoebel barrier, by a hop, in eV", "methods_and_checks": ["Plane-wave PAW in the DFT code. Sites and paths were searched on a learned potential that was corrected to each member's first method, and were converged in every semilocal one, while any hybrid's values are single points. The steps lie only four to six rows apart, and wider terraces weren't tried. That, the slab's thinness and its k-mesh can each move a small value by a large part of itself. An Ehrlich–Schwoebel barrier is the descent's saddle less that of the terrace's hop. Against 5 measured barriers along steps, r²SCAN+rVV10's median error is 35% (0.27 eV), and against 10 measured Ehrlich–Schwoebel barriers it is 0.15 eV (120% of their mean size), with 0.68 eV the worst. PBEsol's are 39% and 136%, and RPBE's 30% and 98%. Always guessing the median measured value would err by 18% and 0.05 eV (44%), so both miss our marks. It was noticed afterwards that one measured descent probably counts from a trap at the step's brink. Counted so, r²SCAN+rVV10's median error falls to 0.10 eV (85%), which still misses. Real steps have kinks, at which descent can be easier."], "members": [{"member": "a B step (with a triangular microfacet) of Os(0001)", "r²SCAN+rVV10": -0.135, "PBEsol": -0.132, "RPBE": -0.192}, {"member": "an A step (with a square microfacet) of Os(0001)", "r²SCAN+rVV10": -0.059, "PBEsol": -0.042, "RPBE": -0.15}], "agreement": {"margin": 0.02, "all methods": {"on_each_member's_sign": {"agree": 2, "disagree": 0}, "on_each_pair's_order": {"agree": 1, "disagree": 0}}, "PBEsol against r²SCAN+rVV10": {"on_each_member's_sign": {"agree": 2, "disagree": 0}, "on_each_pair's_order": {"agree": 1, "disagree": 0}, "mean_difference": 0.01, "mean_absolute_difference_as_percent_of_the_mean_size": 10.3, "mean_absolute_difference_in_changes_between_members_as_percent_of_their_mean_size": 18.4}, "RPBE against r²SCAN+rVV10": {"on_each_member's_sign": {"agree": 2, "disagree": 0}, "on_each_pair's_order": {"agree": 1, "disagree": 0}, "mean_difference": -0.074, "mean_absolute_difference_as_percent_of_the_mean_size": 76.3, "mean_absolute_difference_in_changes_between_members_as_percent_of_their_mean_size": 44.7}}}, {"quantity": "energy at the step's foot, from the terrace, in eV", "methods_and_checks": ["Plane-wave PAW in the DFT code. Sites and paths were searched on a learned potential that was corrected to each member's first method, and were converged in every semilocal one, while any hybrid's values are single points. The steps lie only four to six rows apart, and wider terraces weren't tried. That, the slab's thinness and its k-mesh can each move a small value by a large part of itself. It is negative where the step's foot binds the adatom more strongly than the terrace does. It wasn't checked against measurements."], "members": [{"member": "a B step (with a triangular microfacet) of Os(0001)", "r²SCAN+rVV10": -0.682, "PBEsol": -0.764, "RPBE": -0.544}, {"member": "an A step (with a square microfacet) of Os(0001)", "r²SCAN+rVV10": -1.382, "PBEsol": -1.391, "RPBE": -1.16}], "agreement": {"margin": 0.02, "all methods": {"on_each_member's_sign": {"agree": 2, "disagree": 0}, "on_each_pair's_order": {"agree": 1, "disagree": 0}}, "PBEsol against r²SCAN+rVV10": {"on_each_member's_sign": {"agree": 2, "disagree": 0}, "on_each_pair's_order": {"agree": 1, "disagree": 0}, "mean_difference": -0.0455, "mean_absolute_difference_as_percent_of_the_mean_size": 4.4, "mean_absolute_difference_in_changes_between_members_as_percent_of_their_mean_size": 10.4}, "RPBE against r²SCAN+rVV10": {"on_each_member's_sign": {"agree": 2, "disagree": 0}, "on_each_pair's_order": {"agree": 1, "disagree": 0}, "mean_difference": 0.18, "mean_absolute_difference_as_percent_of_the_mean_size": 17.4, "mean_absolute_difference_in_changes_between_members_as_percent_of_their_mean_size": 12.0}}}, {"quantity": "adsorption energy at the step's foot, in eV", "methods_and_checks": ["Plane-wave PAW in the DFT code. Sites and paths were searched on a learned potential that was corrected to each member's first method, and were converged in every semilocal one, while any hybrid's values are single points. The steps lie only four to six rows apart, and wider terraces weren't tried. That, the slab's thinness and its k-mesh can each move a small value by a large part of itself. An adsorption energy is from the clean slab and the free atom, and is negative where the atom binds. Against 26 measured adsorption energies of metal atoms, nearly all on metals, r²SCAN+rVV10's median error is 26% (0.53 eV; always guessing the measured median gives 15%), and it binds too strongly in 21. That misses our mark of 10%."], "members": [{"member": "a B step (with a triangular microfacet) of Os(0001)", "r²SCAN+rVV10": -5.843, "PBEsol": -6.711, "RPBE": -5.172}, {"member": "an A step (with a square microfacet) of Os(0001)", "r²SCAN+rVV10": -6.557, "PBEsol": -7.359, "RPBE": -5.792}], "agreement": {"margin": 0.02, "all methods": {"on_each_member's_sign": {"agree": 2, "disagree": 0}, "on_each_pair's_order": {"agree": 1, "disagree": 0}}, "PBEsol against r²SCAN+rVV10": {"on_each_member's_sign": {"agree": 2, "disagree": 0}, "on_each_pair's_order": {"agree": 1, "disagree": 0}, "mean_difference": -0.835, "mean_absolute_difference_as_percent_of_the_mean_size": 13.5, "mean_absolute_difference_in_changes_between_members_as_percent_of_their_mean_size": 9.2}, "RPBE against r²SCAN+rVV10": {"on_each_member's_sign": {"agree": 2, "disagree": 0}, "on_each_pair's_order": {"agree": 1, "disagree": 0}, "mean_difference": 0.718, "mean_absolute_difference_as_percent_of_the_mean_size": 11.6, "mean_absolute_difference_in_changes_between_members_as_percent_of_their_mean_size": 13.2}}}]}